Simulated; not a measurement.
{"formula": "CuSiAsS", "space_group": "R3m", "property": "band gap under pressure", "method": {"name": "r²SCAN, from cells of slightly less and more volume with the shape and atoms relaxed, at 0 K", "program": "dft", "known_error": "In our tests of r²SCAN on nine mostly stiff crystals without moments, the gap's dE/d ln V was on average 1.0 eV from the measured one and its dE/dP 7 meV per GPa, though a soft crystal's error per GPa can be many times that."}, "notes": ["The remaining notes are on the crystal's structure and ground state.", "r²SCAN puts Cu's and Ag's filled d levels too high, so such a compound's gap is typically 0.6 to 1.1 eV too narrow, and can close."], "caution": "Some of these results are doubtful; see the notes after them.", "values": {"gap_slope_with_pressure_meV_per_GPa": -0.2, "gap_slope_with_log_volume_eV": 0.02, "least_direct_gap_slope_with_log_volume_eV": -5.95, "hydrostatic_bulk_modulus_GPa": 84.5}, "structure": {"cell": {"a": 3.774, "c": 18.503}, "sites": [["Cu", "3a", 0, 0, 0], ["Si", "3a", 0, 0, 0.4824], ["As", "3a", 0, 0, 0.8708], ["S", "3a", 0, 0, 0.3686]], "relaxed_in": "r²SCAN", "starting_structure": "a guess, made by putting other elements into another crystal's structure, and relaxing or resizing it with learned potentials"}, "ground_state": {"method": "r²SCAN", "program": "dft", "energy_above_hull_meV_per_atom": 0, "band_gap_eV": 0.39, "magnetic_order": "none"}, "notes_on_the_results": {"notes": ["With 1% less and more volume (steps of 0.01 in ln V), and the shape and atoms relaxed, the pressure changes by +0.86 and −0.82 GPa, which is a bulk modulus of 84.5 GPa. Each 1% of volume changes a by 0.33% and c by 0.33%.", "The r²SCAN gap changes by 0 meV when squeezed and by 0 meV when stretched, so dE/d ln V is 0.02 eV and dE/dP is −0.2 meV per GPa.", "The least direct gap changes by +60 meV when squeezed and by −59 meV when stretched, so its dE/d ln V is −5.95 eV and its dE/dP is 70.4 meV per GPa.", "A slope of under 1 eV in the volume is within the method's error, so even its sign is unsure."]}, "run_times": {"this_property": ["r²SCAN relaxation in a fixed cell, 5 runs (4 atoms, 500 k-points): from 7 s (1 step) to 15 s (5 steps) on 4 vCPUs (AMD EPYC), summing to 58 s.", "r²SCAN single point with band energies, 3 runs (4 atoms, 256 k-points, bands at 35 k-points): 6 s each on 4 vCPUs (AMD EPYC), summing to 18 s.", "Together these used 5.1 vCPU-minutes."]}}